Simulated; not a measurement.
{"property": "capture of carriers at a defect's level", "host": "Hf₀.₅Zr₀.₅O₂ in hafnia's polar orthorhombic form, with Hf and Zr in alternate (001) planes", "formula": "HfZrO4", "space_group": "Pc", "defect": "W on a site of Hf next to a vacancy of O", "symbol": "W_Hf–v_O", "level": "(0/-1)", "lies_on": "site 1 of O's 4 kinds (1 Hf and 2 Zr at a mean 2.11 Å in the crystal)", "method": "Every value is calculated by DFT, and not measured, in our plane-wave PAW DFT code. Each is under its method's name: the screened hybrid HSE06; DD-r²SCAN, which is r²SCAN with a share of 1/ε∞ = 0.205 of unscreened exact exchange; the middle-range hybrid HISS; or plain r²SCAN, whose gap is too narrow. The cell has 144 sites, on r²SCAN's lattice, with one mean-value k-point and smooth cutoffs centred on 510 eV (HSE06 and HISS) and 540 eV (DD-r²SCAN and r²SCAN). Each charge's start came from a search of many sites, shapes and spins in r²SCAN and HSE06, on an earlier build. HSE06 relaxed those starts. To find two states that a downhill path joins, one charge's structure is then given the other charge and relaxed. Each method relaxed both states at those spins, and followed each along the line through the minima, with closed shells kept unpolarised. Lower electronic states were searched for at both minima's structures, and not at the other points. The points take a looser SCF tolerance than the default, which moved a test's energy by under 0.2 meV. Where the carrier leaves its orbital on the defect, the difference of the two curves is extended as a straight line. Levels have Kumagai and Oba's correction (Phys. Rev. B 89, 195205), and count from that method's own band edges. The ions beyond the cell are added, as a second vibration that a point charge displaces, to the relaxation energies, Huang–Rhys factors, light, barriers and cross-sections. Cross-sections follow Alkauskas, Yan and Van de Walle (Phys. Rev. B 90, 075202), on each method's anharmonic curves. All take HSE06's electron–phonon coupling with the bands within 26 meV of the edge, uncorrected for the cell's charge, and a point charge's Sommerfeld factor at HSE06's harmonic mean mass. That analysis is by our own code. There is no spin–orbit coupling, dispersion term, vibrational entropy or narrowing of the gap by vibrations.", "lab_check": {"result": "This kind missed most of the marks that were set before it was compared with measurements. Only its levels passed. The figures are HSE06's, mostly for Si, Ge and GaN, and no gate oxide or silicon nitride was checked.", "levels": "Passed in HSE06 and DD-r²SCAN, and missed in the other two. 55 of 57 were found, and missed by 0.13 eV on average (10% of the gap), and by up to 0.67. DD-r²SCAN's missed by 0.13, HISS's by 0.18 and r²SCAN's by 0.28. Differences within a host missed by 0.14 eV, which is 90% of their mean size, though those over 0.2 eV had the right sign in 93% of pairs. The only three in oxides (Ga₂O₃ and ZnO) were all about 0.4 eV too shallow (34 to 71% of their depth). HSE06's gaps of GaN and AlN are 8% too narrow, and the other hybrids' 5 to 16% too wide. Oxides' gaps may be further off.", "relaxation_energies": "Missed. 20 were too large by 0.17 eV on average (53% of the measured mean), as an offset and not a factor, and the other hybrids' were larger still. In GaN about 0.07 eV of that comes from how the measured ones are defined. Changes within a host were good to 28%, and those over 0.1 eV had the right sign in 96% of pairs. Ten phonon energies were 37% too low, largely as they leave out the ions beyond the cell.", "light": "Missed. All 16 energies were too low, by 0.45 eV on average (17%; DD-r²SCAN's missed by 12% and HISS's by 11%) and by up to 1.3 in ZnO, though changes over 0.2 eV within a host all had the right sign. Ten widths in GaN were within 11% on average, but their order was unreliable.", "cross_sections": "Missed badly. 30 of 44 got a value. The 16 that release under three times their relaxation energy were off by a median factor of 10, and by up to 10⁵. The other 14 were off by a median factor of about 6,000, and by up to 10¹⁰ or more, nearly all too low, as were all 7 at attractive centres.", "barriers": "Missed. The cross-sections' own had a value for only 11, which missed by 0.02 eV on average, or as much as their size. Of the 16 classical barriers on the curves, 8 were under 0.1 eV, and the rest were 0.12 to 2.3 eV. So a high barrier or a small cross-section here doesn't show that the real capture is slow."}, "known_error": "A random sample, of 69 levels of 25 defects, was repeated in HSE06 in a cell about twice as large, at one k-point. In gaps over 2 eV the levels moved by 0.3% of the gap on average, the relaxation energies by 1.5% of their mean and the barriers by 5% of theirs. In narrower gaps those were 1.3%, 7% and 27%, the last mostly in a few cases. Cross-sections typically moved under twofold, but at worst by over 10⁵ (in Ge). By the later, fuller set of those repeats, about one in nine distances between the minima, and one in seven Huang–Rhys factors, moved by 10% or more. Searching 26 crossings in all coordinates changed their barriers by about 20% of their mean, and lowered 5 by over 0.1 eV. In a small cell, VASP's HSE06 repeated 172 sums of the two relaxation energies to 0.3% of their mean in the wider gaps, and to 0.5% in the narrower. In one more it ended in another electronic state, and was 55% higher. A barrier that rests on an extended curve is rough. Searching 61 defects again, with three times the random moves, found a lower state at 7 of their 183 stable charges (4%).", "definitions": "Q is the mass-weighted distance along the straight line from the higher charge's minimum (x = 0) to the lower's (x = 1). A charge's relaxation energy is its energy at the other's structure above its own minimum. Its phonon energy is from the cell's curvature along Q about that minimum, and its Huang–Rhys factor counts the phonons in its relaxation. A barrier on the curves is the least classical energy at which the two states meet, with the carrier at its band's edge. Tunnelling or a crossing off the line can make a real activation energy far lower, and a repulsive centre's field adds to it. Marcus's is (released − λ)²/4λ, for the mean relaxation energy λ, where the two are within twofold. A capture is inverted if it releases more than the final charge's relaxation energy. Light's energies are vertical ones, between the level and that band's edge. They're given where they lie in the gap and both charges keep the carrier on the defect, and don't show that it glows. A width is at half height, for a Gaussian. It takes one vibration along the line for all those in the cell, and so is narrower than they would give wherever soft and stiff ones both take part. A cross-section is for direct capture by many phonons alone, into one final structure, and is the coefficient over √(3kT/m), with the density-of-states mass. It leaves out capture through excited or hydrogen-like states, other vibrations, Auger capture and light, so a real one can be far larger. The carrier is taken to be in its band, though many oxides trap holes by themselves. A host's atom between the sites, with an empty site beside it, has sometimes just swung aside by about 1 Å, with its bonds whole. A small v is a vacancy.", "notes_with_values_in_HSE06_unless_they_name_another_method": ["In this host HSE06 traps a hole with no defect, about 0.35 eV from its band's edge. So a defect binds one only by as much as its level is deeper than that.", "Some of these results are doubtful; see the notes after them."], "band_gap_eV": {"HSE06": 5.62, "DD-r²SCAN": 6.33, "HISS": 6.49, "r²SCAN": 4.47}, "level_above_valence_band_eV": {"HSE06": 4.24, "DD-r²SCAN": 4.7, "HISS": 5.02, "r²SCAN": 3.4}, "distance_between_the_minima_u½Å": {"HSE06": 2.31, "DD-r²SCAN": 2.35, "HISS": 2.44, "r²SCAN": 2.14}, "longest_move_of_an_atom_Å": {"HSE06": 0.14, "DD-r²SCAN": 0.14, "HISS": 0.13, "r²SCAN": 0.13}, "part_of_each_relaxation_energy_from_ions_beyond_the_cell_eV": 0.29, "states": [{"charge": 0, "net_spin_μB": 2, "structure_in_HSE06": "One W lies 0.73 Å from a 7-fold site of Hf, with 5 O at 1.98 to 2.26 Å. A 3-fold site of O is empty, 1.49 Å from the W.", "relaxation_energy_eV": {"HSE06": 0.87, "DD-r²SCAN": 0.9, "HISS": 0.96, "r²SCAN": 0.79}, "phonon_energy_meV": {"HSE06": 29, "DD-r²SCAN": 30, "HISS": 30, "r²SCAN": 30}, "Huang_Rhys_factor": {"HSE06": 23.0, "DD-r²SCAN": 24.0, "HISS": 26.0, "r²SCAN": 21.0}}, {"charge": -1, "net_spin_μB": 1, "structure_in_HSE06": "A 3-fold site of O is empty, 1.39 Å from the W.", "relaxation_energy_eV": {"HSE06": 0.85, "DD-r²SCAN": 0.88, "HISS": 0.94, "r²SCAN": 0.76}, "phonon_energy_meV": {"HSE06": 31, "DD-r²SCAN": 32, "HISS": 32, "r²SCAN": 31}, "Huang_Rhys_factor": {"HSE06": 22.0, "DD-r²SCAN": 22.0, "HISS": 24.0, "r²SCAN": 19.0}}], "electron_capture": {"reaction": "W_Hf–v_O(0) + e⁻ → W_Hf–v_O(-1)", "centre": "neutral", "energy_released_eV": {"HSE06": 1.38, "DD-r²SCAN": 1.63, "HISS": 1.48, "r²SCAN": 1.07}, "barrier_on_the_curves_eV": {"HSE06": 0.09, "HISS": 0.09, "r²SCAN": 0.03}, "Marcus's_barrier_eV": {"HSE06": 0.08, "DD-r²SCAN": 0.15, "HISS": 0.07, "r²SCAN": 0.03}, "emitted_light_eV": {"HSE06": 0.53, "DD-r²SCAN": 0.75, "HISS": 0.54, "r²SCAN": 0.31}, "its_width_at_0_K_eV": {"DD-r²SCAN": 0.47}, "absorbed_light_that_frees_the_carrier_eV": {"HSE06": 2.25, "DD-r²SCAN": 2.53, "HISS": 2.43, "r²SCAN": 1.86}, "direct_multiphonon_cross_section_at_300_K_cm²": {"HSE06": 1.5e-15, "DD-r²SCAN": 2.1e-16, "HISS": 1.7e-15, "r²SCAN": 5e-15}, "its_range_among_the_hybrids_in_decades": 0.9, "in_HSE06": {"coupling_eV_per_u½Å": 0.026, "coupling_taken_at": "W_Hf–v_O(-1)", "Sommerfeld_factor_at_300_K": 1.0, "coefficient_at_300_K_cm³_per_s": 1.3e-08, "cross_section_cm²": {"150 K": 1.3e-15, "450 K": 1.9e-15}, "its_activation_energy_near_300_K_eV": 0.01}}, "hole_capture": {"reaction": "W_Hf–v_O(-1) + h⁺ → W_Hf–v_O(0)", "centre": "attractive", "energy_released_eV": {"HSE06": 4.24, "DD-r²SCAN": 4.7, "HISS": 5.02, "r²SCAN": 3.4}, "barrier_on_the_curves_eV": {"HSE06": "over 2.5", "DD-r²SCAN": "over 2.5", "HISS": "over 2.5"}, "Marcus's_barrier_eV": {"HSE06": "over 2.5", "DD-r²SCAN": "over 2.5", "HISS": "over 2.5", "r²SCAN": 2.2}, "emitted_light_eV": {"HSE06": 3.37, "DD-r²SCAN": 3.8, "HISS": 4.06, "r²SCAN": 2.6}, "its_width_at_0_K_eV": {"HSE06": 0.48, "DD-r²SCAN": 0.49, "HISS": 0.5, "r²SCAN": 0.47}, "absorbed_light_that_frees_the_carrier_eV": {"HSE06": 5.09, "DD-r²SCAN": 5.58, "HISS": 5.96, "r²SCAN": 4.16}, "doubts_on_the_cross_section": "In HSE06 the capture releases over three times its relaxation energy, where one vibration gives far too little, and other routes usually take over. The coupling along the line is very weak, as it is where symmetry forbids it, so other vibrations, or a band just past the edge, may carry the capture. An attractive centre often captures much faster through its hydrogen-like states.", "direct_multiphonon_cross_section_at_300_K_cm²": {"HSE06": "under 1e-24", "DD-r²SCAN": "under 1e-24", "HISS": "under 1e-24", "r²SCAN": "under 1e-24"}, "in_HSE06": {"coupling_eV_per_u½Å": 0.0004, "coupling_taken_at": "W_Hf–v_O(0)", "Sommerfeld_factor_at_300_K": 9.0}}, "agreement_between_methods": {"the_level_lies": {"in the gap's upper half": "HSE06, DD-r²SCAN, HISS and r²SCAN"}, "the_lower_barrier_on_the_curves_is": {"the electron's": "HSE06, DD-r²SCAN, HISS and r²SCAN"}, "the_electron's_capture_is": {"inverted": "HSE06, DD-r²SCAN, HISS and r²SCAN"}, "the_hole's_capture_is": {"inverted": "HSE06, DD-r²SCAN, HISS and r²SCAN"}, "range_of_λ_among_the_hybrids_as_percent_of_its_mean": 9}, "atoms_in_HSE06": {"orbital_that_takes_the_carrier": "By Löwdin's projections at x = 0.5 and one k-point, which can make like atoms differ, it has 49% on W1 (mostly d), 17% on Zr1 (mostly d) and 8% on Zr2 (mostly d), and 2% on the half of the atoms that is furthest from the defect.", "bonds_and_near_distances_that_change_most_Å_from_0_to_-1": ["Zr1–W1 3.023 → 2.807", "Zr2–Zr1 3.783 → 3.637", "O10–Zr1 2.251 → 2.396", "Zr2–W1 3.188 → 3.103", "O9–Zr1 2.116 → 2.180", "O8–Zr1 2.091 → 2.145", "O2–W1 2.061 → 2.110", "O10–Hf1 2.297 → 2.249"], "shortest_distances_between_a_vacancy's_neighbours_Å": ["Zr–W 3.02 → 2.81 (3.72 in the perfect crystal)", "Zr–W 3.19 → 3.10 (3.42 in the perfect crystal)", "Zr–Zr 3.78 → 3.64 (3.76 in the perfect crystal)"], "columns": "atom | place at x = 0, in Å from the defect's middle | move to x = 1, in Å | moments at x = 0 and 1, in μB | Bader charges likewise", "nearest_atoms": ["W1 | -0.29 -0.27 -0.63 | 0.03 0.07 0.06 | 1.49 0.82 | 1.55 1.26", "O1 | -1.09 1.00 -1.93 | -0.03 -0.03 -0.04 | 0.07 0.02 | -1.32 -1.32", "Zr1 | -0.50 1.99 1.37 | 0.06 -0.11 -0.06 | 0.04 -0.03 | 2.55 2.38", "O2 | -1.56 -1.72 0.08 | -0.02 0.02 0.00 | 0.05 0.02 | -1.34 -1.35", "O3 | 1.38 0.25 -1.77 | -0.01 -0.01 0.02 | 0.04 0.04 | -1.35 -1.35", "O4 | 0.98 -1.85 0.06 | 0.00 -0.02 -0.01 | 0.04 0.01 | -1.37 -1.37", "Zr2 | 2.13 -0.73 1.39 | -0.04 0.00 0.00 | 0.05 0.01 | 2.63 2.56", "O5 | -2.02 0.74 0.40 | -0.05 0.02 0.02 | 0.03 0.02 | -1.37 -1.37", "O6 | 2.88 0.98 0.64 | -0.01 0.01 0.02 | 0.00 0.01 | -1.37 -1.38", "O7 | 1.46 0.34 3.09 | 0.03 -0.03 0.06 | 0.00 -0.01 | -1.40 -1.40", "O8 | 0.82 2.99 2.65 | 0.03 -0.02 -0.01 | 0.00 0.00 | -1.38 -1.39", "O9 | -1.59 3.28 0.09 | 0.01 0.00 -0.01 | 0.00 0.00 | -1.38 -1.39", "O10 | -1.82 3.31 2.62 | 0.00 0.02 0.01 | 0.00 0.00 | -1.38 -1.38", "Hf1 | -0.23 4.34 3.92 | -0.01 -0.03 -0.03 | 0.00 0.00 | 2.78 2.78"]}, "curves_in_HSE06": {"columns": "x | Q in u½Å | the cell's energy in eV above its own minimum, of W_Hf–v_O(0) | of W_Hf–v_O(-1). Brackets mark a point that the curve leaves out, as one charge's electrons are changing their state there or before it, and a dash one that wasn't obtained.", "points": ["-2.22 | -5.13 | 2.605 | –", "-1.62 | -3.75 | 1.399 | –", "-1.05 | -2.43 | 0.595 | (1.940)", "-0.50 | -1.15 | 0.135 | 1.206", "0.00 | 0.00 | 0.000 | 0.569", "0.25 | 0.58 | 0.035 | 0.328", "0.50 | 1.16 | 0.142 | 0.150", "0.75 | 1.73 | 0.324 | 0.038", "1.00 | 2.31 | 0.585 | 0.000", "1.48 | 3.42 | 1.324 | 0.152", "1.95 | 4.50 | 2.364 | 0.617", "2.41 | 5.56 | 3.720 | 1.418", "2.87 | 6.63 | 5.443 | 2.618"]}, "host_crystal": {"primitive_cell_Å": ["0.0000 5.0511 0.0000", "-0.0077 0.0000 5.0781", "5.2654 0.0000 -0.0080"], "supercell_matrix": [[-2, 1, -1], [1, -2, -1], [-1, -2, 1]], "nearest_image_Å": 12.5, "means_over_directions_in_r²SCAN": {"optical_permittivity": 4.88, "static_permittivity": 23.6, "mean_longitudinal_optical_phonon_meV": 83}, "masses_of_one_band_and_valley_in_HSE06": {"electron": {"density_of_states": 1.8, "harmonic_mean": 1.8}, "hole": {"density_of_states": 2.5, "harmonic_mean": 1.7}}}, "notes_on_the_results": {"notes_with_values_in_HSE06_unless_they_name_another_method": ["This W_Hf–v_O(0) lies 0.40 eV above the lowest that was found at that charge, which lies on site 3 of O's 4 kinds (2 Hf and 2 Zr at a mean 2.19 Å in the crystal). The level between the two charges' lowest states, which needs a change of site, is at 4.63 eV from the valence band's edge.", "W_Hf–v_O(-1) is never the lowest charge (a negative U), by at least 0.06 eV: 0 and -2 are equal at 4.57 eV from the valence band's edge, though their lowest states and its own aren't all on one kind of site.", "In the search for starts W_Hf–v_O(-1) had another spin within 0.1 eV, so its spin is undecided."]}, "run_times": ["HSE06 relaxation and search for lower electronic states in our DFT code, 4 runs (143 atoms): 40 to 47 s each on one H100.", "HSE06 in our DFT code: both charges' relaxations, the points of both curves, and the searches for lower electronic states (143 atoms): 270 s on one H100.", "HSE06 relaxation of the perfect supercell, and band edges in the primitive cell, in our DFT code (144 atoms): 24 s on one H200.", "HSE06 electron–phonon couplings with the band edges in our DFT code (143 atoms): 182 s on one H100.", "DD-r²SCAN in our DFT code: both charges' relaxations, the points of both curves, and the searches for lower electronic states (143 atoms): 338 s on one H100.", "DD-r²SCAN relaxation of the perfect supercell, and band edges in the primitive cell, in our DFT code (144 atoms): 24 s on one H200.", "HISS in our DFT code: both charges' relaxations, the points of both curves, and the searches for lower electronic states (143 atoms): 406 s on one H100.", "HISS relaxation of the perfect supercell, and band edges in the primitive cell, in our DFT code (144 atoms): 34 s on one H200.", "r²SCAN in our DFT code: both charges' relaxations, the points of both curves, and the searches for lower electronic states (143 atoms): 1,174 s on 32 vCPUs (Intel Xeon 6975P-C).", "r²SCAN relaxation of the perfect supercell, and band edges in the primitive cell, in our DFT code (144 atoms): 17 s on 32 vCPUs (AMD EPYC)."]}